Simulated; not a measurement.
{"material": "amorphous Ge₄₇Te₂₇Se₂₆", "nominal_atomic_percent": {"Ge": 47.0, "Se": 26.0, "Te": 27.0}, "how_its_cells_were_made": "A learned potential (a NEP) cooled 6 melts of about 100 atoms (starting temperature 1200 K) at 0.7 to 2.1 K/ps, under 0.3 GPa, and another, PET-MAD, annealed them. VASP, in r²SCAN+rVV10 without spin, then relaxed each glass's atoms and volume at 0 K. The melts were cooled under a load, which was chosen to bring six trial glasses near their measured densities. So fast a quench leaves more disorder than a real glass has, and the composition may really crystallise or unmix.", "cell": "Number 2 of 6. One cell's values scatter about the glass's.", "atoms_in_the_cell": {"Ge": 47, "Se": 26, "Te": 27}, "structure": {"method": "A learned potential's quench, last relaxed in r²SCAN+rVV10 by our DFT code.", "cubic_cell_side_angstrom": 14.275, "positions_angstrom": {"Ge": [[10.2, 9.41, 13.44], [9.41, 1.59, 4.46], [5.05, 6.26, 2.59], [12.76, 3.71, 6.77], [2.32, 8.68, 10.79], [2.3, 7.4, 4.27], [10.28, 12.06, 11.32], [5.01, 10.22, 3.56], [9.29, 12.46, 8.92], [14.14, 4.37, 1.29], [9.46, 0.96, 11.81], [5.07, 7.27, 13.17], [10.22, 1.22, 0.87], [9.09, 7.19, 12.82], [9.1, 6.84, 6.37], [1.45, 5.23, 11.79], [5.09, 13.57, 13.84], [7.93, 4.67, 5.77], [6.76, 10.4, 11.25], [0.99, 4.55, 9.19], [9.11, 4.89, 2.46], [3.14, 11.99, 11.29], [12.65, 13.51, 3.51], [2.61, 3.72, 5.72], [11.62, 9.72, 7.86], [14.04, 9.29, 1.43], [0.27, 1.11, 9.34], [3.64, 8.09, 6.52], [0.33, 11.06, 9.27], [11.27, 12.77, 1.35], [12.4, 5.8, 4.58], [13.97, 7.36, 14.05], [0.71, 0.95, 1.25], [1.63, 11.49, 2.6], [4.23, 0.87, 10.09], [9.69, 12.06, 5.1], [7.39, 2.5, 9.43], [7.34, 9.28, 3.98], [6.01, 4.2, 7.22], [7.11, 14.25, 12.19], [3.17, 13.48, 3.06], [8.06, 6.06, 0.51], [12.06, 4.46, 12.35], [7.7, 9.57, 7.01], [4.73, 11.66, 7.28], [7.5, 0.1, 3.27], [1.43, 13.64, 6.25]], "Se": [[3.18, 14.27, 12.32], [13.1, 3.3, 9.33], [2.42, 2.46, 9.1], [14.27, 1.14, 6.83], [9.27, 9.91, 8.94], [5.21, 12.35, 2.4], [11.65, 10.09, 11.68], [6.1, 2.15, 11.47], [11.46, 14.0, 12.19], [7.26, 4.85, 9.18], [12.57, 12.01, 8.51], [9.09, 12.4, 2.78], [3.52, 0.01, 5.3], [3.91, 5.23, 7.3], [0.66, 5.09, 6.61], [13.94, 1.29, 3.4], [7.08, 7.73, 11.64], [9.59, 1.61, 9.53], [1.6, 5.91, 0.14], [7.78, 1.19, 1.12], [12.13, 5.78, 0.29], [10.95, 10.1, 5.41], [2.79, 5.13, 3.52], [7.23, 3.94, 3.57], [3.43, 10.49, 5.43], [9.44, 2.91, 6.45]], "Te": [[1.02, 8.73, 8.29], [9.99, 7.0, 3.81], [14.13, 7.49, 11.4], [7.37, 12.31, 6.24], [14.08, 2.43, 13.63], [7.23, 8.43, 1.33], [3.26, 1.39, 1.61], [5.93, 1.59, 7.5], [4.72, 10.84, 13.13], [5.97, 4.81, 13.99], [11.69, 6.26, 7.19], [11.06, 3.09, 2.72], [5.4, 9.4, 8.63], [13.95, 8.02, 3.86], [0.25, 12.75, 0.67], [0.05, 11.85, 4.81], [3.77, 6.29, 10.86], [6.74, 13.04, 9.84], [8.54, 11.44, 13.35], [0.61, 11.39, 11.85], [11.21, 14.17, 5.69], [5.89, 7.28, 5.05], [3.44, 8.56, 2.08], [10.42, 6.1, 10.92], [11.37, 9.77, 1.54], [9.78, 3.14, 13.27], [2.37, 12.7, 8.55]]}}, "density": {"method": "The volume that VASP's r²SCAN+rVV10 gave after the learned potential's quench.", "known_error": "It was about 4% under the measured density in 32 chalcogenide glasses and films.", "g_per_cm3": 5.09}, "thermal_conductivity": {"method": "Calculated by the harmonic theory of Allen and Feldman, in r²SCAN+rVV10 without spin, by our plane-wave PAW DFT code. That relaxed the cell's atoms again at its volume, to 0.003 eV/Å, and found its force constants by perturbation theory, at 300 eV and Γ. They were interpolated to 4×4×4 wavevectors, with the long-ranged forces of the Born charges. A mode's diffusivity sums its couplings to the others by the heat flux, and we gave that sum's delta function a Gaussian's standard deviation of 0.36 meV, which is four spacings of the lower half of the modes. The modes have Bose–Einstein statistics, and the structure is frozen at every temperature. Anharmonicity, the long free paths of sound waves, any electrons' heat and a film's interfaces are left out.", "known_error": "It usually reads low, and it failed its check on changes. For about 35 chalcogenide glasses and films at room temperature, it gave a median of about 0.75 of the measured value, and 0.6 to 1.15 for eight in ten. Most bulk selenides read about 0.7, as did Ge₂Sb₂Te₅, the best-measured film, while one laboratory's films and two Te-rich glasses mostly read high. It followed the changes among bulk Ge–Ga–Se glasses, but among like tellurides it did worse than assuming none. Other temperatures are unchecked, and many such glasses soften or crystallise below 600 K.", "at_300_k_w_per_m_k": 0.165, "along_x_y_and_z_at_300_k_w_per_m_k": [0.163, 0.159, 0.173], "by_temperature_w_per_m_k": {"100 K": 0.149, "150 K": 0.158, "200 K": 0.162, "250 K": 0.164, "300 K": 0.165, "400 K": 0.166, "500 K": 0.166, "600 K": 0.167}}, "dielectric_response": {"method": "Perturbation theory in r²SCAN+rVV10 by our DFT code, on one shifted k-point, with the ions' part from the harmonic modes at Γ. One soft mode can dominate that part in a cell.", "known_error": "These weren't checked against measurements, and defect levels in a quenched cell's gap can inflate them. In 99 chalcogenide cells the electronic constant was a median 6% above that of a method in VASP, and the static one 9%. In this cell, the program warned that the k-points may be too few for this response.", "electronic_dielectric_constant": 13.5, "static_dielectric_constant": 22.9, "mean_born_charges_e": {"Ge": 2.17, "Se": -2.17, "Te": -1.68}}, "notes_on_the_results": {"remarks": ["1 of the 6 melts showed Bragg peaks at first, and ended amorphous only when cooled again, faster."]}, "run_times": ["r²SCAN+rVV10 relaxation, perturbation theory with a field and Allen–Feldman sums in our DFT code (100 atoms): 1,083 s on 16 vCPUs (AMD EPYC)."]}